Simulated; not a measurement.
{"formula": "La3SmN4", "space_group": "P2/c", "property": "effective masses", "method": {"name": "r²SCAN without spin–orbit coupling or phonons, as the bare bands' conductivity masses, averaged over each edge's carriers at 300 K", "program": "Our DFT code and BoltzTraP2 26.3.1"}, "notes": ["A carrier's mass is the harmonic mean over directions.", "The distance to the next band is the least at one k-point, among the states within 0.1 eV of the edge.", "Real 4f levels, which are left out, can lie within the gap, and then take the place of a band edge.", "Coordinates of k are in the reciprocal axes of the conventional cell.", "The remaining notes are on the crystal's structure and ground state.", "Sm is calculated as trivalent, with its 4f electrons held in the core, so their moment and levels are left out. Its PAW file is pslibrary's, regenerated with an added f projector that was set by agreement with VASP.", "Sm's empty 4f level may really lie below the conduction band, and narrow the gap."], "caution": "Some of these results are doubtful; see the notes after them.", "values": {"electron_mass_mₑ": 0.31, "electron_masses_by_direction_mₑ": {"along [10−1]": 0.21, "along [101]": 0.33, "along b": 0.56}, "electron_density_of_states_mass_mₑ": 0.63, "effective_density_of_conduction_states_at_300_K_per_cm3": 1.2e+19, "conduction_bottom_at": "near k = (0.54, 0, −0.46)", "distance_to_the_next_conduction_band_eV": 0.0, "hole_mass_mₑ": 0.76, "hole_masses_by_direction_mₑ": {"at 4° from [101]": 0.68, "along b": 0.7, "at 4° from [10−1]": 0.96}, "hole_density_of_states_mass_mₑ": 2.6, "effective_density_of_valence_states_at_300_K_per_cm3": 1.1e+20, "valence_top_at": "Γ", "distance_to_the_next_valence_band_eV": 0.0}, "structure": {"cell": {"a": 6.42, "b": 7.418, "c": 6.417, "beta": 109.46}, "sites": [["La", "2e", 0, 0.1237, 0.25], ["La", "2e", 0, 0.629, 0.25], ["La", "2f", 0.5, 0.3713, 0.25], ["Sm", "2f", 0.5, 0.8748, 0.25], ["N", "4g", 0.2518, 0.3636, 0.5064], ["N", "4g", 0.2575, 0.1265, 0.9973]], "relaxed_in": "r²SCAN", "starting_structure": "a calculated one from the Alexandria database"}, "ground_state": {"method": "r²SCAN", "program": "our DFT code", "energy_above_hull_meV_per_atom": 21, "magnetic_order_without_4f_moments": "none"}, "notes_on_the_results": {"notes": ["The gap of these bands, 0.37 eV, is well under HSE06's, 0.82, so a light band's mass is probably too light.", "The remaining notes are on the crystal's structure and ground state.", "In r²SCAN, a gap as narrow as this crystal's is often half the real one, or less."], "on_the_method": {"known_error": "These bands' gap is far from HSE06's, which our tests don't cover, and a light band's mass can then be off by a factor of two or more."}}, "run_times": {"this_property": ["Our DFT code, r²SCAN single point with band energies, 6 runs (16 atoms, 72 k-points): from 8 s (bands at 63 k-points) to 18 s (bands at 320 k-points) on 16 vCPUs (AMD EPYC), summing to 88 s.", "Our DFT code, r²SCAN single point with band energies (16 atoms, 72 k-points, bands at 1 k-point): 12 s on 4 vCPUs (AMD EPYC).", "BoltzTraP2, band interpolation and Boltzmann transport (16 atoms, 10 bands, 767 irreducible k-points): 28 s on 4 vCPUs (AMD EPYC).", "Together these used 26 vCPU-minutes."]}}